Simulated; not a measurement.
{"formula": "Cs2CeAc2S6", "space_group": "C2/m", "property": "effective masses", "method": {"name": "r²SCAN+rVV10 without spin–orbit coupling or phonons, as the bare bands' conductivity masses, averaged over each edge's carriers at 300 K", "program": "The DFT code and BoltzTraP2 26.3.1"}, "notes": ["A carrier's mass is the harmonic mean over directions.", "The distance to the next band is the least at one k-point, among the states within 0.1 eV of the edge.", "A density-of-states mass gives the effective density of states at 300 K, and can lie under the conductivity mass where a band isn't parabolic.", "Spin–orbit coupling on its heavy atoms can change the masses markedly.", "Values are capped at 50 mₑ. A heavier mass is only rough, and the interpolation's noise can make it far too light.", "Coordinates of k are in the reciprocal axes of the conventional cell.", "The remaining notes are on the crystal's structure and ground state.", "r²SCAN leaves the 4f electron of trivalent Ce at the Fermi level, which can make an insulator a metal. A partly filled 4f shell has several states in r²SCAN, and a calculation can end in one that is up to 0.1 eV per atom above the lowest.", "The gap in r²SCAN+rVV10 is typically 20 to 30% too narrow, by our tests."], "caution": "Some of these results are doubtful; see the notes after them.", "structure": {"cell": {"a": 7.529, "b": 12.894, "c": 8.492, "beta": 107.24}, "sites": [["Cs", "4g", 0, 0.1705, 0], ["Ce", "2c", 0, 0, 0.5], ["Ac", "4h", 0, 0.3346, 0.5], ["S", "4i", 0.2433, 0, 0.3157], ["S", "8j", 0.2162, 0.1567, 0.6835]], "relaxed_in": "r²SCAN+rVV10", "starting_structure": "a calculated one from the Alexandria database"}, "values": {"electron_mass_mₑ": "over 50", "electron_masses_by_direction_mₑ": {"along b": "over 50", "along a": "over 50", "normal to the ab plane": "over 50"}, "electron_density_of_states_mass_mₑ": 33, "effective_density_of_conduction_states_at_300_K_per_cm3": 4.7e+21, "conduction_bottom_at": "zone-boundary point k = (0, 1, 0)", "distance_to_the_next_conduction_band_eV": 0.14, "hole_mass_mₑ": 2.3, "hole_masses_by_direction_mₑ": {"along b": 1.7, "at 13° from a": 1.7, "at 13° from the normal to the ab plane": 6.8}, "hole_density_of_states_mass_mₑ": 3.6, "effective_density_of_valence_states_at_300_K_per_cm3": 1.7e+20, "valence_top_at": "zone-boundary point k = (0, 1, 0)", "distance_to_the_next_valence_band_eV": 0.09}, "ground_state": {"method": "r²SCAN+rVV10", "program": "dft", "energy_above_hull_meV_per_atom": 63, "magnetic_order": "none"}, "notes_on_the_results": {"notes": ["Electrons, whose edge lies at the zone-boundary point k = (0, 1, 0): 3600 mₑ along b, 4100 along a and 48000 normal to the ab plane, with a harmonic mean of 5500. Their density-of-states mass, with all bands and valleys, is 32.6 mₑ. At the edge's own wavevector, the next band lies 0.14 eV higher. Among the states within 0.1 eV of the edge, that vertical distance is no smaller.", "With spin–orbit coupling the conduction bottom is at Γ, so the electrons' masses may differ from these.", "The conduction band may be cerium's 4f, which r²SCAN misplaces.", "The remaining notes are on the crystal's structure and ground state.", "Its Ce comes out tetravalent, with no moment, which is doubtful in a compound without N, O, F or Cl: in our tests Ce was trivalent in all 30 such compounds that had a gap and a measured structure, though most of their formulas ask for that. So the real crystal, if it exists, may have moments on Ce, and then a narrower gap or none, whatever the method's usual error."], "on_the_method": {"known_error": "We have no test on bands as narrow as its electrons', whose masses depend strongly on the functional, and whose real carriers often hop as small polarons."}}, "run_times": {"this_property": ["r²SCAN+rVV10 single point with band energies, 5 runs (11 atoms, 3×3×3 k-mesh): from 27 s (bands at 55 k-points) to 55 s (bands at 320 k-points) on 16 vCPUs (Intel Xeon), summing to 3.6 min.", "r²SCAN+rVV10 single point with band energies (11 atoms, 3×3×3 k-mesh, bands at 1 k-point): 78 s on 4 vCPUs (Intel Xeon).", "BoltzTraP2, band interpolation and Boltzmann transport (11 atoms, 13 bands, 577 irreducible k-points): 9 s on 4 vCPUs (AMD EPYC).", "Together these used 63 vCPU-minutes."]}}